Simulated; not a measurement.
{"formula": "NdB4", "space_group": "P4/mbm", "property": "Raman spectrum", "method": {"name": "harmonic modes at Γ, from force constants by perturbation theory in r²SCAN", "program": "Our DFT code, with our own scripts for the modes and their symmetries", "known_error": "In our tests on 8 metals, half of 23 measured Raman lines were met within 2.1%, but three were 13 to 15% off."}, "notes": ["Only a few kinds of bond are examined in naming a mode's motion, so it may also stretch others.", "The lines' areas aren't calculated.", "The k-points can move a metal's low modes far: in our tests a denser mesh raised one by half in one metal, and made a large imaginary one real in another.", "Our tests of these vibrations against measurement had no crystal with a partly filled 4f shell in the core.", "The remaining notes are on the crystal's structure and ground state.", "Nd is calculated as trivalent, with its 4f electrons held in the core, so their moment and levels are left out. Its PAW file is pslibrary's, regenerated with an added f projector that was set by agreement with VASP."], "caution": "Some of these results are doubtful; see the notes after them.", "values": {"lines_allowed_by_symmetry": 19, "strongest_line_cm-1": null, "strongest_line_percent_of_area": null, "strongest_line_efficiency_1e-9_per_cm_per_sr": null, "total_efficiency_1e-9_per_cm_per_sr": null, "lines": [{"frequency_cm-1": 115, "symmetry": "A1g", "kinetic_energy_and_motion": "Nd 100%"}, {"frequency_cm-1": 124, "symmetry": "Eg", "kinetic_energy_and_motion": "Nd 100%"}, {"frequency_cm-1": 144, "symmetry": "B2g", "kinetic_energy_and_motion": "Nd 100%"}, {"frequency_cm-1": 151, "symmetry": "B1g", "kinetic_energy_and_motion": "Nd 100%"}, {"frequency_cm-1": 417, "symmetry": "Eg", "kinetic_energy_and_motion": "B 100%"}, {"frequency_cm-1": 524, "symmetry": "A1g", "kinetic_energy_and_motion": "B 100%"}, {"frequency_cm-1": 574, "symmetry": "Eg", "kinetic_energy_and_motion": "B 100%"}, {"frequency_cm-1": 595, "symmetry": "B1g", "kinetic_energy_and_motion": "B 100%"}, {"frequency_cm-1": 600, "symmetry": "Eg", "kinetic_energy_and_motion": "B 100%"}, {"frequency_cm-1": 652, "symmetry": "B2g", "kinetic_energy_and_motion": "B 100%; stretches B–B"}, {"frequency_cm-1": 678, "symmetry": "B1g", "kinetic_energy_and_motion": "B 100%"}, {"frequency_cm-1": 681, "symmetry": "B2g", "kinetic_energy_and_motion": "B 100%; stretches B–B"}, {"frequency_cm-1": 707, "symmetry": "Eg", "kinetic_energy_and_motion": "B 100%; stretches B–B"}, {"frequency_cm-1": 719, "symmetry": "A1g", "kinetic_energy_and_motion": "B 100%; stretches B–B"}, {"frequency_cm-1": 720, "symmetry": "Eg", "kinetic_energy_and_motion": "B 100%; stretches B–B"}, {"frequency_cm-1": 862, "symmetry": "B2g", "kinetic_energy_and_motion": "B 100%; stretches B–B"}, {"frequency_cm-1": 894, "symmetry": "B1g", "kinetic_energy_and_motion": "B 100%; stretches B–B"}, {"frequency_cm-1": 899, "symmetry": "A1g", "kinetic_energy_and_motion": "B 100%; stretches B–B"}, {"frequency_cm-1": 1116, "symmetry": "A1g", "kinetic_energy_and_motion": "B 100%; stretches B–B"}], "optical_modes_by_where_symmetry_allows_them": {"Raman": "5A1g + 4B1g + 4B2g + 6Eg", "infrared": "3A2u + 9Eu", "neither Raman nor infrared": "2A1u + 5A2g + 3B1u + B2u"}}, "structure": {"cell": {"a": 7.239, "c": 4.12}, "sites": [["Nd", "4g", 0.1824, 0.6824, 0], ["B", "4e", 0, 0, 0.2051], ["B", "4h", 0.4117, 0.9117, 0.5], ["B", "8j", 0.0388, 0.1737, 0.5]], "relaxed_in": "r²SCAN", "starting_structure": "a measured one from the Crystallography Open Database"}, "ground_state": {"method": "r²SCAN", "program": "our DFT code", "energy_above_hull_meV_per_atom": 0, "magnetic_order_without_4f_moments": "none"}, "notes_on_the_results": {"notes": ["In r²SCAN the crystal has no gap, so any laser would be in resonance.", "A separate calculation of its harmonic spectrum, by frozen waves, found no imaginary mode at its own wavevectors."]}, "run_times": {"this_property": ["Our DFT code, r²SCAN DFPT Γ-point phonons with their ground state (20 atoms, 400 k-points): 5.9 min on 16 vCPUs (Intel Xeon)."]}}